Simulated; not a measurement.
{"formula": "CsHI", "space_group": "Immm", "property": "effective masses", "method": {"name": "r²SCAN+rVV10 without spin–orbit coupling or phonons, as the bare bands' conductivity masses, averaged over each edge's carriers at 300 K", "program": "The DFT code and BoltzTraP2 26.3.1", "known_error": "We have no test on bands as narrow as its holes', whose masses depend strongly on the functional, and whose real carriers often hop as small polarons, while in our tests the electrons' masses of 12 semiconductors were 8% off HSE06's."}, "notes": ["A carrier's mass is the harmonic mean over directions.", "The distance to the next band is the least at one k-point, among the states within 0.1 eV of the edge.", "Spin–orbit coupling on its heavy atoms can change the masses markedly.", "Coordinates of k are in the reciprocal axes of the conventional cell.", "The remaining notes are on the crystal's structure and ground state.", "The gap in r²SCAN+rVV10 is typically 20 to 30% too narrow, by our tests.", "With spin–orbit coupling a gap in r²SCAN+rVV10 is usually too narrow, so it needn't be nearer the real one than the gap without."], "caution": "Some of these results are doubtful; see the notes after them.", "structure": {"cell": {"a": 5.229, "b": 5.495, "c": 17.496}, "sites": [["Cs", "4i", 0, 0, 0.3591], ["H", "4g", 0, 0.4317, 0], ["I", "4i", 0, 0, 0.143]], "relaxed_in": "r²SCAN+rVV10", "starting_structure": "a calculated one from the Alexandria database"}, "values": {"electron_mass_mₑ": 0.82, "electron_masses_by_direction_mₑ": {"along a": 0.53, "along b": 0.92, "along c": 1.5}, "electron_density_of_states_mass_mₑ": 0.95, "effective_density_of_conduction_states_at_300_K_per_cm3": 2.3e+19, "conduction_bottom_at": "Γ", "distance_to_the_next_conduction_band_eV": 0.23, "hole_mass_mₑ": 3.3, "hole_masses_by_direction_mₑ": {"along a": 2.2, "along b": 3.1, "along c": 7.7}, "hole_density_of_states_mass_mₑ": 4.2, "effective_density_of_valence_states_at_300_K_per_cm3": 2.2e+20, "valence_top_at": "zone-boundary point k = (0, 0, 1)", "distance_to_the_next_valence_band_eV": 0.0}, "ground_state": {"method": "r²SCAN+rVV10", "program": "dft", "energy_above_hull_meV_per_atom": 76, "magnetic_order": "none"}, "notes_on_the_results": {"notes": ["With spin–orbit coupling the conduction bottom is at a point near k = (0, 0, 0.17), so the electrons' masses may differ from these.", "The remaining notes are on the crystal's structure and ground state.", "The crystal's strongest bonds, judged by their lengths, formed layers before its relaxation, and now form a three-dimensional network."]}, "run_times": {"this_property": ["r²SCAN+rVV10 single point with band energies (6 atoms, 36 k-points, bands at 48 k-points): 14 s on 4 vCPUs (Intel Xeon).", "r²SCAN+rVV10 single point with band energies, 4 runs (6 atoms, 36 k-points): from 9 s (bands at 246 k-points) to 11 s (bands at 320 k-points) on 16 vCPUs (Intel Xeon), summing to 40 s.", "BoltzTraP2, band interpolation and Boltzmann transport (6 atoms, 8 bands, 528 irreducible k-points): 8 s on 4 vCPUs (AMD EPYC).", "Together these used 12 vCPU-minutes."]}}